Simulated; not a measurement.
{"formula": "RbBH4", "space_group": "F-43m", "property": "the bulk modulus, at the volume where the RPA's energy is least", "method": {"name": "the RPA on the bulk modulus, starting from the crystal as relaxed in r²SCAN", "program": "VASP 6.6.1; our DFT code", "by_quantity": ["bulk modulus: RPA"], "in_general": "Exact exchange plus correlation in the random-phase approximation (RPA), on r²SCAN's orbitals (usually PBEsol's with Na), at five volumes, without vibrations. The ground state's method gives the curve's shape. Against measurements listed by Goldzak et al. (2022) and Levämäki et al. (2014), it missed on average by 2% for seven simple insulators, 4% for ten nonmagnetic transition metals and 7% for five soft metals. r²SCAN missed by 3, 8 and 6%. VASP gives the exchange and correlation energies, or our DFT code for a soft metal, and the other repeats them only in a separate check. Our own scripts choose the cells, combine and extrapolate the runs, and fit the curve.", "caveats": ["The error is judged from the energies' scatter and their changes with the settings, and from the error of the volume, on which a modulus depends steeply. It leaves out the RPA's own error.", "At room temperature it is cubic, with its BH₄ ions oriented at random. This is an ordered cubic model, in which they all have the same orientation."]}, "notes": ["The error is judged from the energies' scatter and their changes with the settings, and from the error of the volume, on which a modulus depends steeply. It leaves out the RPA's own error. The calculations went as far as 64 k-points, with reduced cutoffs on the finest mesh."], "values": {"bulk_modulus_by_the_RPA_in_GPa": 16}, "structure": {"cell": {"a": 6.932}, "sites": [["Rb", "4a", 0, 0, 0], ["B", "4b", 0.5, 0.5, 0.5], ["H", "16e", 0.398, 0.398, 0.398]], "relaxed_in": "r²SCAN", "starting_structure": "a calculated one from the Materials Project"}, "notes_on_the_results": {"notes": ["VASP calculated the energy by the RPA, with exact exchange, on r²SCAN's orbitals, at 11.36, 12.56, 13.88, 15.34 and 16.95 Å³ per atom. At each volume, r²SCAN relaxed the atoms.", "Bulk modulus by the RPA: 16 ± 3 GPa, at zero pressure and without vibrations. That is at 13.43 Å³ per atom, where its energy is least.", "From the same cells r²SCAN gives 14 GPa, at its own 13.88 Å³ per atom, and 17 at the RPA's volume. The two methods' own moduli differ by no more than the error, so this doesn't settle which is the larger.", "At those volumes the RPA's energy lies 21, 2, 0, 9 and 28 meV per atom above the lowest of them, and r²SCAN's figures are 31, 7, 0, 6 and 20.", "r²SCAN's curve is scaled and tilted to fit the RPA's energies, which scatter about it by 0.1 meV per atom. The symmetry is kept, so nothing here tests whether the crystal is stable."], "on_the_method": {"uncertainty_of_the_calculation": {"bulk modulus": "2.1 GPa"}}}, "run_times": {"this_calculation": ["Our DFT code, r²SCAN relaxation in a fixed cell, 5 runs (6 atoms, 432 k-points): from 4 s (1 step) to 8 s (4 steps) on 4 vCPUs (AMD EPYC), summing to 32 s."]}}